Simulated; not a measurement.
{"formula": "YSi", "space_group": "Cmcm", "property": "barrier to an atom's migration", "of": {"atom": "Si", "mechanism": "interstitial", "path": "the easiest that leads in all three directions"}, "method": {"name": "r²SCAN in a supercell, on paths from nudged elastic bands in the learned potential PET-OMat", "program": "The DFT code, with UPET 0.3.1 and ASE 3.30 for the paths"}, "notes": ["The barrier is the least energy, above the lowest form of one isolated interstitial, at which the hops that were found join into one network in three directions. The energy to make the interstitial, its binding to other defects, and zero-point motion are left out.", "Each energy has its own size correction, for the strain between the defect and its periodic copies, which the potential finds in a cell of 288 atoms.", "Within one search, any second potential only recalculates the energies, with no atom moved, and its figures aren't given here.", "The search follows a limited number of forms and hops, and can miss a lower path.", "Fixed settings of the search for hops, unless a run says otherwise: BFGS relaxes the defect's forms to 0.015 eV/Å or for 150 steps, whichever comes first. A band starts with 5 to 9 images between its ends, and has springs of 1 eV/Å² and the improved tangent. FIRE moves it to 0.3 eV/Å or for 25 steps, and then, with its top image climbing and looser limits for the others, to 0.04 eV/Å or for 80 steps. A band that passes a resting place is split there. A top image that hasn't settled is then moved on its own, by BFGS. A hop is given up if its ends relax to other places, if over 0.12 eV/Å is left on its top image, or if an atom jumps over 2.2 Å between images. In a larger cell BFGS relaxes each form and saddle to 0.01 eV/Å or for 110 steps, with a saddle kept from moving along its band. Any band still running 120 minutes into the search is stopped, and so is any relaxation at 180 minutes.", "Fixed settings of DFT's correction of a hop: it takes up to 10 quasi-Newton steps, which start from the potential's force constants and move no atom over 0.2 Å. They end once the next is predicted to change the energy by under 0.02 eV, or 0.06 after the last that is allowed, and that change is added. A saddle whose first forces reach 0.15 eV/Å (rms) is also tested by a step off it, if any step is left."], "values": {"barrier_in_all_three_directions_eV": 1.22, "hops_calculated_in_DFT": [{"between": "form A and form A", "atoms_move_by_Å": [2.99, 2.36], "saddle_above_the_lowest_form_eV": 1.07}, {"between": "form A and form B", "length_Å": 2.89, "saddle_above_the_lowest_form_eV": 1.22}, {"between": "form A and form A", "atoms_move_by_Å": [3.14, 2.99], "saddle_above_the_lowest_form_eV": 1.23}, {"between": "form A and form A", "length_Å": 3.01, "saddle_above_the_lowest_form_eV": 1.23}, {"between": "form A and form B", "atoms_move_by_Å": [2.99, 2.42], "saddle_above_the_lowest_form_eV": 1.23}], "neighbours_of_the_moving_atom": {"at_the_limiting_saddle": "1 Si at 2.23 Å and 3 Y at 2.47 to 2.54 Å", "nearest_other_atom_there": "Si at 3.20 Å", "nearest_Si_there_had_they_not_moved": "1.87 Å"}, "size_correction_in_the_barrier_eV": -0.13, "by_the_learned_potential_alone": {"barrier_in_all_three_directions_eV": 1.03, "energies_along_the_limiting_hop_without_size_correction_eV": [0.0, 0.37, 0.68, 0.55, 0.46, 0.77, 1.17, 0.67, 0.17], "limiting_hop_bows_by_Å": 1.5}}, "structure": {"cell": {"a": 4.287, "b": 10.561, "c": 3.84}, "sites": [["Y", "4c", 0, 0.1404, 0.25], ["Si", "4c", 0, 0.4244, 0.25]], "relaxed_in": "r²SCAN", "starting_structure": "a calculated one from the Materials Project"}, "ground_state": {"method": "r²SCAN", "program": "dft", "energy_above_hull_meV_per_atom": 0, "magnetic_order": "none"}, "notes_on_the_results": {"notes": ["The supercell has 48 atoms and repeats every 10.6 Å, with the crystal's lattice held. The interstitial is neutral, since the crystal is a metal. PET-MAD was tried first, but didn't reach the saddle of a hop that might decide the barrier.", "The potential's own values, the hops' lengths and the size corrections come from structures that the learned potential PET-OMat relaxed and DFT didn't. The potential was trained on PBE.", "As the potential relaxes it, without DFT, the interstitial can rest in several forms. Form A is at (0.00, 0.71, 0.25), with 2 Si at 2.39 Å and 4 Y at 2.56 to 2.63 Å. Form B, which is 0.17 eV higher, is at (0.50, 0.32, 0.25), with 2 Si at 2.38 Å and 4 Y at 2.51 to 2.81 Å.", "The path also needs 1 other kind of hop, with a lower saddle, which this calculation left to the potential.", "In the potential, and before any correction for the cell's size, the limiting hop has a resting place on the way, 0.70 eV below the saddle.", "On the potential's interstitial and saddle, r²SCAN found forces of 0.10 eV/Å (rms). Relaxing them in r²SCAN moved atoms by up to 0.13 Å. That took 1 step for the interstitial and 1 step for the saddle.", "The easiest path, which crosses the crystal along c, takes 0.77 eV, by a calculation that rests partly on structures which only the potential relaxed."]}, "run_times": {"this_property": ["The learned potential PET-MAD, relaxations and nudged elastic bands for an interstitial's hops (49 atoms, at least 24 paths, minima and saddles relaxed again with 289 atoms): 66 min on 16 vCPUs (Intel Xeon).", "The learned potential PET-OMat, relaxations and nudged elastic bands for an interstitial's hops (49 atoms, at least 32 paths, minima and saddles relaxed again with 289 atoms): 45 min on 16 vCPUs (Intel Xeon).", "The learned potential PET-OMat, finite-difference Hessian to precondition DFT's steps, 6 runs (49 atoms): 19 to 31 s each on 4 vCPUs (AMD EPYC), summing to 2.4 min.", "r²SCAN single point, 12 runs (49 atoms, 48 k-points): 25 to 57 s each on 16 vCPUs (AMD EPYC), summing to 7.9 min.", "Together these used 32 vCPU-hours."]}}